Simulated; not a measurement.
{"material": "amorphous Ge₁₆As₉Si₇Se₆₈", "nominal_atomic_percent": {"As": 9.0, "Ge": 16.0, "Se": 68.0, "Si": 7.0}, "how_its_cells_were_made": "A learned potential (a NEP) cooled 6 melts of about 100 atoms (starting temperature 1200 K) at 0.7 K/ps, under 0.3 GPa, and another, PET-MAD, annealed them. VASP, in r²SCAN+rVV10 without spin, then relaxed each glass's atoms and volume at 0 K. The melts were cooled under a load, which was chosen to bring six trial glasses near their measured densities. So fast a quench leaves more disorder than a real glass has, and the composition may really crystallise or unmix.", "cell": "Number 1 of 6. One cell's values scatter about the glass's.", "atoms_in_the_cell": {"As": 8, "Ge": 16, "Se": 67, "Si": 7}, "structure": {"method": "A learned potential's quench, last relaxed in r²SCAN+rVV10 by our DFT code.", "cubic_cell_side_angstrom": 14.427, "positions_angstrom": {"As": [[3.83, 7.94, 7.62], [10.6, 6.42, 8.27], [5.98, 9.9, 10.32], [14.37, 2.51, 8.81], [4.97, 6.68, 9.41], [4.76, 11.31, 7.15], [13.69, 9.26, 12.44], [12.81, 4.18, 1.4]], "Ge": [[11.7, 9.82, 8.6], [3.23, 0.43, 1.12], [2.62, 12.01, 0.14], [8.73, 1.84, 6.83], [2.32, 10.71, 3.59], [10.6, 12.16, 11.41], [8.58, 4.13, 4.13], [7.66, 5.28, 13.42], [9.2, 2.29, 14.32], [6.62, 6.38, 3.21], [3.03, 13.54, 4.59], [7.78, 8.3, 14.17], [12.15, 1.14, 6.13], [2.89, 5.39, 9.64], [5.87, 0.01, 6.43], [12.78, 4.66, 6.21]], "Se": [[13.26, 6.22, 2.67], [11.75, 3.06, 4.79], [1.14, 7.9, 13.0], [8.7, 7.81, 8.03], [11.87, 13.47, 12.91], [9.51, 10.01, 7.68], [12.22, 11.85, 9.72], [0.63, 1.09, 11.84], [4.71, 11.77, 9.54], [4.27, 8.34, 10.99], [0.93, 12.45, 4.44], [3.24, 1.18, 3.4], [10.59, 0.75, 7.88], [1.16, 13.82, 0.6], [10.87, 12.15, 5.36], [8.69, 13.1, 10.31], [6.83, 1.28, 8.17], [14.35, 0.98, 6.92], [2.68, 11.21, 12.33], [9.75, 8.37, 1.09], [5.82, 9.16, 7.04], [4.43, 11.71, 3.96], [8.18, 7.18, 12.1], [13.51, 10.1, 7.05], [12.31, 10.35, 5.05], [2.2, 0.31, 10.29], [10.54, 11.84, 1.69], [13.15, 5.11, 12.02], [11.65, 6.74, 6.12], [11.94, 13.99, 4.35], [2.48, 4.79, 11.89], [0.42, 11.29, 11.71], [9.38, 1.78, 12.02], [4.07, 6.11, 6.05], [2.14, 10.02, 1.34], [5.99, 4.25, 3.72], [10.72, 1.13, 1.3], [8.22, 13.25, 14.06], [8.72, 6.69, 4.05], [13.13, 1.29, 10.48], [9.92, 10.13, 12.47], [5.16, 8.3, 3.23], [8.64, 0.62, 4.76], [6.1, 11.23, 12.38], [6.34, 0.95, 4.3], [13.1, 9.92, 0.27], [12.49, 3.96, 8.44], [0.23, 3.0, 2.41], [3.52, 14.33, 6.8], [7.02, 2.12, 0.86], [6.37, 6.49, 0.63], [14.23, 4.08, 13.89], [11.85, 7.81, 9.82], [3.83, 1.97, 9.86], [0.68, 4.97, 5.73], [5.81, 0.36, 11.96], [1.81, 8.78, 4.87], [8.56, 4.16, 6.64], [3.6, 2.4, 14.22], [2.63, 5.71, 2.64], [4.69, 13.08, 0.68], [9.74, 4.58, 14.35], [6.22, 3.95, 12.1], [0.87, 6.65, 9.3], [3.18, 3.48, 8.19], [6.86, 12.28, 6.47], [5.93, 9.79, 14.18]], "Si": [[5.74, 2.14, 13.43], [10.39, 13.56, 0.21], [0.69, 6.19, 11.54], [10.86, 10.15, 0.13], [8.06, 14.37, 12.09], [0.6, 5.03, 3.45], [3.37, 7.24, 4.18]]}}, "density": {"method": "The volume that VASP's r²SCAN+rVV10 gave after the learned potential's quench.", "known_error": "It was about 4% under the measured density in 32 chalcogenide glasses and films.", "g_per_cm3": 4.01}, "thermal_conductivity": {"method": "Calculated by the harmonic theory of Allen and Feldman, in r²SCAN+rVV10 without spin, by our plane-wave PAW DFT code. That relaxed the cell's atoms again at its volume, to 0.003 eV/Å, and found its force constants by perturbation theory, at 300 eV and Γ. They were interpolated to 4×4×4 wavevectors, with the long-ranged forces of the Born charges. A mode's diffusivity sums its couplings to the others by the heat flux, and we gave that sum's delta function a Gaussian's standard deviation of 0.43 meV, which is four spacings of the lower half of the modes. The modes have Bose–Einstein statistics, and the structure is frozen at every temperature. Anharmonicity, the long free paths of sound waves, any electrons' heat and a film's interfaces are left out.", "known_error": "It usually reads low, and it failed its check on changes. For about 35 chalcogenide glasses and films at room temperature, it gave a median of about 0.75 of the measured value, and 0.6 to 1.15 for eight in ten. Most bulk selenides read about 0.7, as did Ge₂Sb₂Te₅, the best-measured film, while one laboratory's films and two Te-rich glasses mostly read high. It followed the changes among bulk Ge–Ga–Se glasses, but among like tellurides it did worse than assuming none. Other temperatures are unchecked, and many such glasses soften or crystallise below 600 K.", "at_300_k_w_per_m_k": 0.135, "along_x_y_and_z_at_300_k_w_per_m_k": [0.117, 0.169, 0.118], "by_temperature_w_per_m_k": {"100 K": 0.12, "150 K": 0.128, "200 K": 0.132, "250 K": 0.133, "300 K": 0.135, "400 K": 0.136, "500 K": 0.136, "600 K": 0.137}}, "dielectric_response": {"method": "Perturbation theory in r²SCAN+rVV10 by our DFT code, on one shifted k-point, with the ions' part from the harmonic modes at Γ. One soft mode can dominate that part in a cell.", "known_error": "These weren't checked against measurements, and defect levels in a quenched cell's gap can inflate them. In 99 chalcogenide cells the electronic constant was a median 6% above that of a method in VASP, and the static one 9%.", "electronic_dielectric_constant": 6.03, "static_dielectric_constant": 7.83, "mean_born_charges_e": {"As": 1.35, "Ge": 2.31, "Se": -0.96, "Si": 2.38}}, "run_times": ["r²SCAN+rVV10 relaxation, perturbation theory with a field and Allen–Feldman sums in our DFT code (98 atoms): 924 s on 16 vCPUs (AMD EPYC)."]}